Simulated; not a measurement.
{"formula": "TiMn2", "space_group": "P6_3/mmc", "property": "altermagnetism and spin splitting", "method": {"name": "r²SCAN", "program": "dft", "known_error": "Its classing of a given order agreed with a second analysis for all 137 antiferromagnets in our tests, so it is as sure as the calculated order and structure."}, "notes": ["The remaining notes are on the crystal's structure and ground state.", "r²SCAN can give a metal moments that are too large, or that the real one lacks, and can choose the wrong order."], "caution": "The crystal's structure or ground state is in some doubt; see the notes after the results.", "values": {"is_altermagnet": false, "largest_spin_moment_within_a_sphere_μB": 2.85, "best_other_order_less_best_altermagnet_meV_per_magnetic_atom": -101}, "structure": {"cell": {"a": 4.985, "c": 7.91}, "sites": [["Ti", "4f", "1/3", "2/3", 0.0695], ["Mn", "2a", 0, 0, 0], ["Mn", "6h", 0.8277, 0.6554, 0.25]], "relaxed_in": "r²SCAN", "starting_structure": "a calculated one from the Materials Project"}, "ground_state": {"method": "r²SCAN", "program": "dft", "energy_above_hull_meV_per_atom": 0, "magnetic_order": "antiferromagnetic"}, "notes_on_the_results": {"notes": ["In the calculated order, spins are opposed in 2/3 of the Mn2–Mn2 pairs at 2.41 Å and in all of the Mn1–Mn2 pairs at 2.47 Å. An element's sites are numbered as they come in the structure. The real crystal's pattern can be another.", "It isn't an altermagnet, since a translation takes one spin's atoms to the other's, which makes the two spins' bands the same at every k-point. Of the orders that were searched, the best altermagnet lies 101 meV per Mn higher. That compares the best order of each sort on the structure and k-points of the search's rougher runs, and so leaves out what each gains by relaxing.", "The remaining notes are on the crystal's structure and ground state.", "In its magnetic order, a distortion strains the crystal by up to 1.7% and shifts atoms by up to 0.09 Å, which is averaged out in the structure that is given."]}}